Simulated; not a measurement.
{"formula": "Bi2MoSbO8", "space_group": "Cmmm", "property": "band gap and magnetic moments under pressure", "method": {"name": "r²SCAN+U (U = 2.7 eV on Mo), from cells of slightly less and more volume with the shape and atoms relaxed, at 0 K", "program": "dft", "known_error": "In our tests of r²SCAN on nine mostly stiff crystals without moments, the gap's dE/d ln V was on average 1.0 eV from the measured one and its dE/dP 7 meV per GPa, though a soft crystal's error per GPa can be many times that, and those tests say nothing of a magnet's slopes."}, "notes": ["The slopes leave out spin–orbit coupling, which can change them.", "The remaining notes are on the crystal's structure and ground state.", "The gap in r²SCAN+U may be too narrow, but a U on Mo or W can also open a gap in a crystal that is really a metal.", "r²SCAN+U can choose the wrong magnetic order, or give one to a crystal that really has none.", "A U can give moments to a compound with one d electron that really has none, as it does the metal SrVO₃, and VO₂, whose ions really pair."], "values": {"gap_slope_with_pressure_meV_per_GPa": -17.0, "gap_slope_with_log_volume_eV": 2.61, "least_direct_gap_slope_with_log_volume_eV": 3.15, "log_moment_slope_with_log_volume": 0.42, "hydrostatic_bulk_modulus_GPa": 154}, "structure": {"cell": {"a": 7.128, "b": 7.236, "c": 6.557}, "sites": [["Bi", "4k", 0, 0, 0.2512], ["Mo", "2b", 0.5, 0, 0], ["Sb", "2c", 0.5, 0, 0.5], ["O", "4g", 0.2423, 0, 0], ["O", "4h", 0.2184, 0, 0.5], ["O", "8n", 0, 0.3266, 0.2569]], "relaxed_in": "r²SCAN+U (U = 2.7 eV on Mo)", "starting_structure": "a calculated one from the Alexandria database"}, "ground_state": {"method": "r²SCAN+U", "program": "dft", "energy_above_hull_meV_per_atom": 143, "band_gap_eV": 1.3, "band_gap_with_spin_orbit_eV": 1.17, "magnetic_order": "antiferromagnetic"}, "notes_on_the_results": {"notes": ["With 2% less and more volume (steps of 0.02 in ln V), and the shape and atoms relaxed, in the same magnetic order, the pressure changes by +3.25 and −2.90 GPa, which is a bulk modulus of 154 GPa. Each 1% of volume changes a by 0.32%, b by 0.45% and c by 0.22%.", "The r²SCAN+U gap changes by −54 meV when squeezed and by +50 meV when stretched, so dE/d ln V is 2.61 eV and dE/dP is −17.0 meV per GPa.", "The least direct gap changes by −67 meV when squeezed and by +59 meV when stretched, so its dE/d ln V is 3.15 eV and its dE/dP is −20.5 meV per GPa.", "The integral of the spin density's size, which is 0.11 μB per atom, changes by −0.79% when squeezed and by +0.87% when stretched, so d ln m/d ln V is 0.42."]}, "run_times": {"this_property": ["r²SCAN+U relaxation in a fixed cell, 6 runs (24 atoms, 135 k-points, spin-polarised): from 26 s (3 steps) to 45 s (6 steps) on 16 vCPUs (AMD EPYC), summing to 3.5 min.", "r²SCAN+U single point with band energies, 3 runs (24 atoms, 135 k-points, bands at 39 k-points, spin-polarised): 19 to 22 s each on 16 vCPUs (AMD EPYC), summing to 61 s.", "Together these used 73 vCPU-minutes."]}}